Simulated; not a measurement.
{"material": "amorphous SiO₂/largely crystalline HfO₂ with an oxide layer of 75% Ho and 25% Ti", "family": "dipole layers between amorphous silica and largely crystalline hafnia", "design": {"dopant": "Ti", "codopant": "Ho", "share": 75}, "added_cations_1e14_per_cm2": {"Ho": 5.44, "Ti": 1.81}, "method": "Learned potentials made this structure. NEP89 quenched the two films, and PET-MAD relaxed them, and then, with every mass set to 25 u, melted the middle of the stack at 5000 K, held it at 3200 K for 4.5 ps, cooled it to 1400 K in 9 ps and then to 100 K, and relaxed it. r²SCAN in our DFT code at 500 eV (PAW, Γ point, dipole correction) then relaxed it for up to 12 steps, towards 0.12 eV/Å. Atoms tagged 0 stayed where the potentials put them, and those tagged 2 moved as one body. The undoped stacks' and crystalline oxides' values were calculated beforehand in our DFT code, with the same PAW files. A threshold shift is the vacuum step of a blank, which is the same stack with a layer of HfO₂, less this stack's. The learned potential is poor for open 4f shells, so it melted Y in place of Ho, and only the DFT relaxation tells the two apart. There Ho is trivalent, with its 4f electrons held in the core, so their levels are left out of the gap.", "check_against_measurements": "This method missed its check: for six elements, differences between mean shifts were 0.32 V off, where 0.25 was allowed and predicting no change gives 0.44. That supports a large change's direction, and not its size. The other quantities are unchecked. No measured shift was compared for Ho. Measured with Ti alone, in other stacks: about +0.25 V for 1 nm of its oxide (Maeng et al., Applied Physics Letters 96, 082905, 2010).", "limits": "There is no silicon channel, gate metal or fixed charge, and the layer was put at the interface by hand. The potentials have no explicit long-range electrostatics. PET-MAD's energies favour large dipoles more than r²SCAN's do, so it probably exaggerates differences between layers. The slab's free faces can set its gap. The melt's height is fixed by an assumed volume for each oxide, which the added thickness mostly repeats.", "note": "This is one small glass. Its step scatters from glass to glass by 0.6 to 1.2 V, depending on the layer, so only the mean of many is a prediction. A state's shares are as our DFT code divides it among the atoms, and another division would give other shares.", "caution": "Some of these results are doubtful; see the notes after them.", "zero_of_the_shifts": "The blank only adds HfO₂ to HfO₂, which should shift nothing, yet its vacuum step lies 0.26 ± 0.05 V from that of the stack with no layer, for an unknown cause. So the zero of these shifts is unsure by about that much, and those from the blank were mostly more negative than the measured ones. This layer's mean shift is negative from the blank and positive from the stack with no layer, so the calculation doesn't show which way it moves a threshold.", "threshold_shift_of_all_cells_V": {"mean": -0.199, "standard_error": 0.074, "cells": 127, "mean_from_the_stack_with_no_layer": 0.061}, "r2SCAN": {"vacuum_step_hafnia_less_silica_eV": -1.127, "slab_gap_eV": 3.204, "highest_filled_state_shares": {"O": 0.95, "Si": 0.02, "Hf": 0.01, "Ho": 0.02, "Ti": 0.0}, "lowest_empty_state_shares": {"O": 0.21, "Si": 0.02, "Hf": 0.0, "Ho": 0.01, "Ti": 0.76}, "threshold_shift_V": -0.779, "largest_force_left_eV_per_angstrom": 0.034, "dopants": {"Ho": {"effective_coordination_number": 4.94, "oxygen_bond_angstrom": 2.232, "share_of_its_oxygens_on_Si": 0.68, "share_of_its_oxygens_on_Hf": 0.32}, "Ti": {"effective_coordination_number": 3.69, "oxygen_bond_angstrom": 1.811, "share_of_its_oxygens_on_Si": 0.62, "share_of_its_oxygens_on_Hf": 0.25}}, "Si_O_Si_bridges": 39, "oxygens_on_one_Si": 18, "O_O_bonds": 0}, "structure_from_the_learned_potentials": {"cell_angstrom": [10.5, 10.5, 29.0], "elements": "O O O O O Si O Si O O O O Si O Si O Si O Si O O O O Si O Si Si Si O Si O O O Si O Si Si O Si Si O O Si O O Si O Si O O O O O O O Si Si O O O O Si O O O O O O Si O O Si O Hf O O O O Hf Hf O O Hf O O Hf O O Hf O Hf O O O O O Hf O Hf O O O O O O O Hf O O O Hf Hf Hf O O Hf O Hf Hf O O O Hf Hf Hf O O O O O O Hf Hf Hf O O Hf O O O O O O Hf O O Ho O Ho O O O Ho O Ti O O Ho O O Ho Ho O Ti O", "tags": "000101110101011001100000000101101110000000101101110011000101111110111101122221211211221121212222121122221221211221121212221111222112111211111212111111111111111111111", "positions_angstrom": [[1.98, 3.914, 7.843], [7.871, 2.614, 7.96], [5.545, 5.747, 6.465], [5.406, 7.956, 10.321], [4.013, 0.08, 5.884], [0.228, 0.692, 11.463], [3.443, 4.941, 10.35], [2.093, 5.626, 10.933], [9.98, 6.447, 5.083], [5.349, 1.266, 12.567], [4.756, 4.007, 8.232], [7.602, 0.014, 12.074], [0.583, 4.335, 8.572], [7.15, 9.819, 9.572], [5.55, 7.589, 11.883], [0.914, 9.46, 8.822], [7.845, 2.907, 6.346], [9.913, 1.752, 12.497], [2.735, 0.887, 9.768], [8.814, 4.104, 5.824], [8.344, 1.584, 5.51], [6.611, 7.559, 8.142], [1.002, 4.284, 5.429], [5.262, 9.753, 6.501], [1.362, 9.98, 6.308], [8.335, 0.04, 6.032], [10.143, 5.045, 5.923], [8.979, 3.05, 13.046], [5.351, 8.254, 5.877], [2.055, 0.4, 15.263], [9.192, 2.96, 14.68], [2.798, 0.661, 8.136], [8.304, 4.435, 9.908], [8.014, 0.272, 10.535], [5.517, 9.083, 12.621], [9.176, 7.733, 5.721], [5.084, 4.227, 6.663], [10.095, 8.07, 7.018], [2.203, 3.553, 6.255], [0.196, 9.522, 7.373], [6.27, 3.27, 6.095], [4.989, 9.603, 8.088], [6.255, 10.485, 12.99], [9.394, 0.018, 7.288], [8.106, 1.856, 10.266], [4.332, 3.681, 9.811], [2.123, 1.965, 5.95], [1.775, 5.829, 13.913], [9.583, 10.386, 10.529], [2.514, 0.24, 16.807], [6.756, 10.362, 6.372], [8.835, 9.25, 5.104], [2.056, 7.242, 10.952], [10.112, 4.354, 17.603], [10.26, 2.956, 8.745], [2.582, 0.539, 6.537], [6.294, 7.138, 6.594], [3.238, 10.184, 10.687], [7.734, 7.048, 5.913], [7.199, 7.898, 17.948], [5.51, 3.533, 11.005], [5.777, 2.848, 12.484], [7.402, 2.829, 12.745], [1.724, 5.134, 12.444], [1.278, 1.393, 10.48], [10.331, 5.324, 7.526], [3.596, 2.272, 9.917], [0.873, 5.13, 9.944], [8.682, 2.996, 9.261], [5.097, 3.634, 13.735], [3.7, 4.014, 5.846], [6.005, 8.766, 9.052], [5.799, 7.438, 15.789], [1.848, 7.326, 22.39], [5.346, 0.642, 23.917], [0.098, 0.956, 22.091], [5.345, 3.45, 23.855], [5.578, 10.448, 16.915], [8.849, 2.075, 22.385], [5.351, 1.145, 18.438], [0.124, 1.763, 18.403], [1.846, 0.643, 23.912], [3.516, 3.736, 19.782], [3.056, 10.212, 14.225], [5.35, 8.703, 23.863], [5.349, 7.327, 22.394], [4.953, 4.923, 16.399], [3.903, 0.029, 19.305], [3.599, 9.991, 23.489], [1.864, 7.442, 20.319], [0.1, 9.993, 23.487], [5.334, 2.445, 20.24], [3.598, 0.957, 22.097], [8.849, 5.89, 23.915], [5.344, 5.889, 23.917], [7.102, 8.735, 21.912], [2.083, 0.954, 18.566], [0.098, 6.209, 22.095], [8.652, 1.006, 18.648], [8.815, 7.346, 20.162], [1.847, 5.889, 23.91], [3.598, 6.21, 22.095], [1.844, 3.45, 23.85], [7.098, 6.21, 22.102], [1.986, 2.03, 15.054], [3.592, 3.479, 21.9], [0.096, 4.739, 23.479], [5.416, 7.865, 20.228], [0.098, 8.73, 21.909], [9.001, 4.737, 19.846], [0.136, 3.484, 19.663], [3.594, 4.74, 23.481], [5.347, 2.075, 22.388], [8.764, 2.294, 20.263], [3.846, 7.462, 18.109], [7.099, 9.993, 23.493], [7.061, 2.434, 18.234], [1.847, 2.074, 22.381], [7.24, 8.728, 19.815], [1.851, 8.701, 23.858], [8.847, 3.451, 23.854], [0.093, 3.481, 21.896], [0.146, 8.407, 19.72], [5.425, 6.335, 17.692], [8.925, 6.057, 18.304], [9.175, 9.823, 19.594], [7.096, 3.484, 21.902], [7.098, 0.96, 22.103], [8.85, 8.702, 23.867], [7.127, 5.265, 18.255], [0.58, 10.104, 15.238], [7.096, 4.74, 23.486], [6.992, 3.79, 19.719], [3.484, 8.553, 19.683], [8.374, 0.24, 16.819], [8.853, 0.644, 23.914], [6.864, 9.125, 16.189], [1.919, 2.197, 20.266], [8.674, 8.728, 15.149], [6.722, 6.485, 12.219], [3.642, 2.509, 18.034], [3.607, 8.733, 21.907], [9.135, 6.989, 10.903], [8.849, 7.329, 22.395], [10.366, 7.529, 17.887], [6.809, 0.089, 19.373], [2.897, 8.988, 12.519], [1.561, 9.688, 19.244], [0.283, 8.35, 10.45], [3.077, 5.257, 14.675], [1.572, 7.436, 13.945], [6.803, 10.471, 14.489], [9.113, 0.397, 14.833], [5.034, 4.945, 19.405], [8.274, 5.598, 11.347], [8.786, 5.927, 16.111], [1.77, 4.602, 19.438], [3.632, 3.303, 15.573], [0.557, 5.357, 14.931], [0.786, 9.851, 12.176], [5.195, 5.875, 14.362], [0.029, 7.873, 15.63], [4.257, 7.001, 12.644], [9.748, 4.482, 15.83], [9.284, 4.547, 12.519]]}, "structure_after_r2SCAN": {"cell_angstrom": [10.5, 10.5, 29.0], "elements": "O O O O O Si O Si O O O O Si O Si O Si O Si O O O O Si O Si Si Si O Si O O O Si O Si Si O Si Si O O Si O O Si O Si O O O O O O O Si Si O O O O Si O O O O O O Si O O Si O Hf O O O O Hf Hf O O Hf O O Hf O O Hf O Hf O O O O O Hf O Hf O O O O O O O Hf O O O Hf Hf Hf O O Hf O Hf Hf O O O Hf Hf Hf O O O O O O Hf Hf Hf O O Hf O O O O O O Hf O O Ho O Ho O O O Ho O Ti O O Ho O O Ho Ho O Ti O", "tags": "000101110101011001100000000101101110000000101101110011000101111110111101122221211211221121212222121122221221211221121212221111222112111211111212111111111111111111111", "positions_angstrom": [[1.98, 3.914, 7.843], [7.871, 2.614, 7.96], [5.545, 5.747, 6.465], [5.48, 7.98, 10.322], [4.013, 0.08, 5.884], [0.339, 0.665, 11.35], [3.521, 4.924, 10.301], [2.18, 5.62, 10.861], [9.98, 6.447, 5.083], [5.59, 1.212, 12.388], [4.756, 4.007, 8.232], [7.806, -0.098, 11.987], [0.583, 4.335, 8.572], [7.211, 9.832, 9.492], [5.681, 7.566, 11.861], [0.914, 9.46, 8.822], [7.845, 2.907, 6.346], [10.036, 1.728, 12.38], [2.843, 0.88, 9.747], [8.814, 4.104, 5.824], [8.344, 1.584, 5.51], [6.611, 7.559, 8.142], [1.002, 4.284, 5.429], [5.262, 9.753, 6.501], [1.362, 9.98, 6.308], [8.335, 0.04, 6.032], [10.143, 5.045, 5.923], [9.144, 3.044, 12.946], [5.351, 8.254, 5.877], [2.274, 0.403, 15.037], [9.391, 2.898, 14.557], [2.798, 0.661, 8.136], [8.337, 4.442, 9.886], [8.122, 0.249, 10.445], [5.697, 9.038, 12.616], [9.176, 7.733, 5.721], [5.084, 4.227, 6.663], [10.095, 8.07, 7.018], [2.203, 3.553, 6.255], [0.196, 9.522, 7.373], [6.27, 3.27, 6.095], [4.989, 9.603, 8.088], [6.458, 10.442, 12.901], [9.394, 0.018, 7.288], [8.137, 1.843, 10.246], [4.415, 3.665, 9.8], [2.123, 1.965, 5.95], [2.043, 5.838, 13.816], [9.696, 10.41, 10.391], [2.857, 0.1, 16.514], [6.756, 10.362, 6.372], [8.835, 9.25, 5.104], [2.147, 7.232, 10.847], [10.45, 4.26, 17.351], [10.26, 2.956, 8.745], [2.582, 0.539, 6.537], [6.294, 7.138, 6.594], [3.352, 10.145, 10.606], [7.734, 7.048, 5.913], [7.605, 7.76, 17.675], [5.634, 3.543, 10.939], [5.95, 2.803, 12.372], [7.567, 2.873, 12.645], [1.887, 5.123, 12.375], [1.407, 1.408, 10.434], [10.331, 5.324, 7.526], [3.739, 2.232, 9.913], [0.91, 5.114, 9.941], [8.689, 2.996, 9.251], [5.258, 3.531, 13.64], [3.7, 4.014, 5.846], [6.035, 8.785, 9.036], [6.138, 7.297, 15.563], [2.252, 7.168, 22.077], [5.75, 0.485, 23.605], [0.502, 0.798, 21.778], [5.749, 3.292, 23.543], [5.914, 10.23, 16.701], [9.253, 1.918, 22.072], [5.748, 1.011, 18.144], [0.509, 1.638, 18.109], [2.25, 0.485, 23.6], [3.909, 3.59, 19.488], [3.254, 10.347, 13.906], [5.753, 8.545, 23.551], [5.753, 7.169, 22.081], [5.263, 4.822, 16.215], [4.284, -0.078, 19.018], [4.003, 9.833, 23.176], [2.261, 7.31, 20.008], [0.503, 9.835, 23.174], [5.732, 2.301, 19.933], [4.001, 0.799, 21.785], [9.252, 5.732, 23.602], [5.747, 5.731, 23.604], [7.506, 8.577, 21.6], [2.47, 0.824, 18.27], [0.501, 6.051, 21.783], [9.051, 0.866, 18.342], [9.21, 7.219, 19.876], [2.25, 5.731, 23.598], [4.001, 6.052, 21.782], [2.248, 3.292, 23.537], [7.501, 6.053, 21.789], [2.152, 2.038, 14.971], [3.995, 3.321, 21.587], [0.499, 4.581, 23.167], [5.817, 7.715, 19.899], [0.501, 8.572, 21.596], [9.396, 4.606, 19.593], [0.526, 3.354, 19.366], [3.998, 4.582, 23.169], [5.75, 1.917, 22.076], [9.15, 2.157, 19.954], [4.207, 7.36, 17.816], [7.503, 9.835, 23.181], [7.465, 2.299, 17.918], [2.25, 1.917, 22.069], [7.638, 8.62, 19.524], [2.255, 8.543, 23.546], [9.25, 3.293, 23.541], [0.497, 3.323, 21.584], [0.551, 8.284, 19.422], [5.795, 6.227, 17.488], [9.268, 5.96, 18.078], [9.566, 9.687, 19.291], [7.5, 3.326, 21.59], [7.502, 0.802, 21.791], [9.253, 8.544, 23.554], [7.493, 5.135, 18.036], [0.83, 10.055, 15.026], [7.5, 4.582, 23.174], [7.402, 3.627, 19.432], [3.87, 8.442, 19.386], [8.739, 0.062, 16.542], [9.256, 0.486, 23.602], [7.216, 8.969, 15.933], [2.312, 2.061, 19.963], [8.949, 8.643, 14.766], [6.837, 6.437, 12.18], [4.036, 2.382, 17.721], [4.01, 8.575, 21.595], [9.196, 7.0, 10.832], [9.253, 7.171, 22.082], [10.713, 7.425, 17.6], [7.205, -0.023, 19.101], [3.042, 8.948, 12.388], [1.952, 9.563, 18.948], [0.356, 8.316, 10.431], [3.317, 5.214, 14.576], [1.859, 7.449, 13.814], [7.058, 10.49, 14.371], [9.372, 0.296, 14.532], [5.4, 4.824, 19.162], [8.39, 5.588, 11.321], [9.034, 5.849, 15.911], [2.165, 4.454, 19.126], [3.872, 3.248, 15.436], [0.799, 5.426, 14.802], [0.868, 9.812, 12.07], [5.408, 5.777, 14.211], [0.282, 7.824, 15.4], [4.382, 6.976, 12.593], [10.017, 4.428, 15.62], [9.469, 4.55, 12.451]]}, "notes_on_the_results": {"known_limit": "Where our DFT code holds a lanthanide's 4f shell in the core, it uses pslibrary's PAW files with an added f projector. That projector was set by agreement with VASP, so a repeat in VASP isn't wholly independent. "}, "run_times": ["melt and quench of 2 cells with the learned potential PET-MAD, 64 runs (165 atoms): 2,099 to 6,058 s each on 4 vCPUs (AMD EPYC, Intel Xeon).", "r²SCAN relaxation in our DFT code, 128 runs (165 atoms): 140 to 911 s each on 16 vCPUs (AMD EPYC, Intel Xeon).", "HSE06 single point in our DFT code, 4 runs (165 atoms): 481 to 736 s each on 16 vCPUs (AMD EPYC)."]}